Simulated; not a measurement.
{"formula": "Li3RhH4", "space_group": "Cmcm", "property": "lattice thermal conductivity", "of": {"temperature_K": 300}, "method": {"name": "the phonons' Boltzmann equation with three-phonon, four-phonon and isotope scattering, and wave-like tunnelling between branches, on forces from r²SCAN", "program": "The DFT code, and phono3py 4.13, with our own scripts for the force constants, the four-phonon rates and the isotopes' scattering", "known_error": "In our test of r²SCAN near 300 K on 7 crystals with such strongly damped phonons, it was typically a factor of 1.4 from the measured value, and mostly too low. None of those was a metal or a magnet, or held hydrogen. Our first tests had four-phonon rates from the quartic constants alone. With this record's method, on r²SCAN's or r²SCAN+rVV10's forces from the DFT code, 68 crystals' conductivities near 300 K lay a median of 12% above their measured values, and missed them by a factor of 1.3 on average. Most of those have no molecular ion."}, "notes": ["The crystal is taken as perfectly ordered, and any mixing of its elements on one kind of site, as in a solid solution, would usually lower the conductivity, and greatly if their masses differ widely.", "The conductivity is a mean over directions, for the perfect lattice as it is at 0 K, whether or not that survives to this temperature.", "The force constants were fitted to the forces in 86 randomly displaced supercells, with Born charges found by perturbation theory with r²SCAN.", "The strongest bonds set the cubic forces' share, which says little of a loosely held atom.", "The carriers' medians are weighted by the heat that each mode carries, and that of the free path needn't be the product of the other two. These medians follow whichever modes still carry the heat, so more scattering can raise them.", "Branches are counted from the lowest at each wavevector.", "The phonons' mesh has 450 wavevectors, and a listed mode's share of the heat is that of all its equivalent wavevectors together. The modes nearest Γ also stand for the longer waves that the mesh misses, so their shares, and those of the lowest frequencies, depend on the mesh. The four-phonon rates are sampled at random, so the lifetime and share of a mode that is scattered mostly that way can be far off.", "Tunnelling between branches is in the conductivity, and is left out of the shares of the heat and of the medians.", "Hydrogen's zero-point motion is large, and its effect on the force constants is left out. In our test, r²SCAN gave LiH 1.5 times its measured conductivity, and NaH 3 times a pressed pellet's.", "Wavevectors q are in the reciprocal axes of the conventional cell."], "caution": "Some of these results are doubtful; see the notes after them.", "structure": {"cell": {"a": 3.743, "b": 8.901, "c": 8.793}, "sites": [["Li", "4c", 0, 0.0099, 0.25], ["Li", "8f", 0, 0.3373, 0.0699], ["Rh", "4c", 0, 0.7015, 0.25], ["H", "8f", 0, 0.1691, 0.6132], ["H", "8f", 0, 0.4362, 0.6232]], "relaxed_in": "r²SCAN", "starting_structure": "a calculated one from the Materials Project"}, "values": {"conductivity_W_per_m_K": 3.5, "conductivity_by_axis_W_per_m_K": {"a": 3.0, "b": 4.0, "c": 3.6}, "isotopically_pure_conductivity_W_per_m_K": 3.6, "conductivity_in_100_nm_grains_W_per_m_K": 2.9, "conductivity_by_axis_within_one_100_nm_grain_W_per_m_K": {"a": 2.5, "b": 3.3, "c": 3.0}, "frequency_below_which_heat_is_carried_in_100_nm_grains_cm-1": {"50%": 79, "90%": 272}, "percent_of_heat_by_the_lowest_three_branches_in_100_nm_grains": 62, "lattice_thermal_diffusivity_mm2_per_s": 1.4, "isochoric_heat_capacity_MJ_per_m3_K": 2.54, "heat_carriers": {"median_free_path_nm": 13, "median_speed_km_per_s": 2.9, "median_lifetime_ps": 4.5, "percent_of_heat_capacity_that_carries_half_the_heat": 1.3}, "frequency_below_which_heat_is_carried_cm-1": {"50%": 68, "90%": 241}, "percent_of_heat_by_frequency_cm-1": {"0 to 50": 30, "50 to 100": 45, "100 to 150": 12, "150 to 200": 1, "200 to 250": 2, "250 to 300": 3, "300 to 350": 3, "over 350": 4}, "percent_of_heat_by_branch": {"1": 19, "2": 28, "3": 22, "4": 8, "5": 8, "6": 2, "7 to 48": 13}, "modes_that_carry_the_most_heat": [{"branch": 3, "at": "q = (0, 0, 1/5)", "equivalent_wavevectors": 2, "frequency_cm-1": 43, "speed_km_per_s": 5.4, "lifetime_ps": 17, "percent_of_heat": 3.4}, {"branch": 2, "at": "q = (0, 1/5, 0)", "equivalent_wavevectors": 2, "frequency_cm-1": 25, "speed_km_per_s": 3.4, "lifetime_ps": 42, "percent_of_heat": 3.1}, {"branch": 2, "at": "q = (1/9, 1/5, 1/5)", "equivalent_wavevectors": 8, "frequency_cm-1": 50, "speed_km_per_s": 3.5, "lifetime_ps": 9.3, "percent_of_heat": 2.8}, {"branch": 2, "at": "q = (0, 1/5, 1/5)", "equivalent_wavevectors": 4, "frequency_cm-1": 41, "speed_km_per_s": 3.7, "lifetime_ps": 16, "percent_of_heat": 2.7}, {"branch": 3, "at": "q = (1/9, 1/5, 0)", "equivalent_wavevectors": 4, "frequency_cm-1": 63, "speed_km_per_s": 4.6, "lifetime_ps": 8.2, "percent_of_heat": 2.5}, {"branch": 1, "at": "q = (0, 1/5, 1/5)", "equivalent_wavevectors": 4, "frequency_cm-1": 34, "speed_km_per_s": 3.2, "lifetime_ps": 18, "percent_of_heat": 2.2}, {"branch": 2, "at": "q = (0, 0, 1/5)", "equivalent_wavevectors": 2, "frequency_cm-1": 22, "speed_km_per_s": 2.9, "lifetime_ps": 36, "percent_of_heat": 2.1}, {"branch": 3, "at": "q = (1/9, 0, 0)", "equivalent_wavevectors": 2, "frequency_cm-1": 44, "speed_km_per_s": 3.6, "lifetime_ps": 15, "percent_of_heat": 1.9}], "heat_capacity_weighted_anharmonic_linewidth_percent_of_frequency": 6.9, "cubic_forces_at_classical_thermal_displacements_percent_of_harmonic": 23, "four_phonon_percent_of_heat_carrying_phonons_scattering": 17, "tunnelling_percent_of_conductivity": 15}, "ground_state": {"method": "r²SCAN", "program": "dft", "energy_above_hull_meV_per_atom": 0, "magnetic_order": "none"}, "notes_on_the_results": {"notes": ["The isotopes' scattering is by Tamura's formula, with each atom's density of modes from our own sum over 20,833 wavevectors, in place of phono3py's widths.", "The four-phonon rates are our own sum of the golden rule. Beside the quartic constants, their amplitude has the cubic ones in second order, which cancel much of the quartic term where stiff bonds swing.", "Resonances, which the three-phonon rates already count, are subtracted from the four-phonon ones, and a rate that then falls below zero is set to zero.", "The conductivity would be 20% higher without four-phonon scattering, and unchanged in the relaxation-time approximation.", "Our own correction for the longest sound waves, which phono3py's mesh samples poorly, gives 12% of the conductivity.", "The grains' walls are taken to scatter every phonon. The conductivity in grains includes 0.53 W/(m K) of tunnelling, which was calculated again with the walls' scattering added to the modes' widths. The values by axis within one grain include tunnelling.", "Tunnelling isn't calculated again for the mean values without four-phonon scattering and with one isotope of each element, but is held at 0.52 W/(m K).", "By the fitted force constants, the lowest optical mode at Γ is 74 cm⁻¹, moving the atoms mostly along b, with 92% of its kinetic energy on Rh; and the lowest mode of the waves that double the cell, at q = (0, 0, 1/2), is 46 cm⁻¹, moving the atoms mostly along b, with 83% of its kinetic energy on Rh and 14% on Li. A mode can be low because its atoms are heavy, so these shares needn't show which atom is held most loosely.", "At 300 K its phonons are strongly damped. Heat then also shifts their frequencies, which is left out, and can change the value by a third or more.", "A separate calculation of its harmonic spectrum, by frozen waves, found no imaginary mode at its own wavevectors.", "The remaining notes are on the crystal's structure and ground state.", "At its size, the gap in r²SCAN is typically 20 to 40% too narrow, by our tests, and can be under half the real one."]}, "run_times": {"this_property": ["Drawing of randomly displaced supercells: 3 s on 4 vCPUs (AMD EPYC).", "r²SCAN single point, 90 runs: from 5 s (48 atoms, 16 k-points) to 17 s (80 atoms, 30 k-points) on 16 vCPUs (AMD EPYC), summing to 12 min.", "r²SCAN DFPT permittivity and Born charges with their ground state (16 atoms, 320 k-points, 1,280-point k-mesh for the density and further k-points of its own for the field's response): 25 s on 16 vCPUs (AMD EPYC).", "phono3py and our own script, phonon Boltzmann transport with three-phonon scattering and randomly sampled four-phonon processes, after a fit of force constants to given forces (16 atoms, 450 three-phonon q-points): 19 min on 16 vCPUs (AMD EPYC).", "Together these used 8.6 vCPU-hours."]}}